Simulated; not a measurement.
{"formula": "RbBO2", "space_group": "R-3c", "property": "relaxed structure and ground state", "method": {"name": "r²SCAN0", "program": "dft", "in_general": "The crystal is relaxed with density functional theory in a plane-wave PAW code, using r²SCAN0, a hybrid of r²SCAN with a quarter of exact exchange, with spin. DFT starts from a learned potential's guess (PET-MAD or PET-OMat) where that lies near the starting structure, and from the starting structure too where the guess goes far. A few collinear magnetic orders are tried wherever a moment survives, and the relaxation keeps the starting symmetry unless such an order lowers it. All this is at 0 K, for perfectly ordered crystals, without zero-point energy, spin–orbit coupling, a Hubbard U or long-range dispersion forces. Here r²SCAN relaxes each crystal first and searches its magnetic orders. r²SCAN0 then relaxes it again on a coarser k-mesh, and its energy is corrected to the usual mesh by the change that r²SCAN shows between the two. In HSE06, where we tested it, that leaves an error of about 2 meV per atom in an insulator, and up to 20 in a metal. Where both functionals give a crystal no moments and a gap of over 0.15 eV, and r²SCAN shows that the coarser mesh displaces its structure, that is corrected in the same way."}, "structure": {"cell": {"a": 13.118, "c": 7.707}, "sites": [["Rb", "18e", 0.4387, 0, 0.25], ["B", "18e", 0.1095, 0, 0.25], ["O", "18e", 0.2092, 0, 0.25], ["O", "18e", 0.8955, 0, 0.25]], "relaxed_in": "r²SCAN0", "starting_structure": "a measured one from the Crystallography Open Database", "before_relaxation": {"space_group": "R-3c", "cell": {"a": 13.157, "c": 7.743}, "sites": [["Rb", "18e", 0.4382, 0, 0.25], ["B", "18e", 0.1092, 0, 0.25], ["O", "18e", 0.2091, 0, 0.25], ["O", "18e", 0.8954, 0, 0.25]]}}, "values": {"volume_Å3_per_atom": 15.95, "density_g_per_cm3": 3.34, "formation_energy_eV_per_atom": -2.467, "band_gap_eV": 6.73, "least_direct_gap_eV": 6.73, "magnetic_order": "none"}, "measured": ["Measured at an unlisted temperature: a = 13.157 Å and c = 7.743 Å (Schmid and Schnick, Acta Crystallographica C, 2004; COD 2014187). The relaxed volume is 1.1% smaller. In the measured cell, the relaxed fractional coordinates put every atom within 0.01 Å of its measured place."], "notes_on_the_results": {"notes": ["Relaxed RbBO₂: space group R-3c, 24 atoms in the primitive cell, 15.95 Å³ per atom, 3.34 g/cm³", "Neighbours: Rb has 7 O at 2.89 to 3.01 Å. B has 3 O (1 at 1.31 and 2 at 1.41 Å). O1 has 1 B at 1.31 Å and 5 Rb (2 at 2.89, 2 at 2.98 and 1 at 3.01 Å). O2 has 2 B at 1.41 Å (125° apart) and 2 Rb at 2.90 Å. The shortest Rb–B distance is 3.23 Å and Rb–Rb 3.51 Å.", "Formation energy: −2.467 eV per atom, from bcc Rb (space group Im-3m), α-rhombohedral B (space group R-3m) and O₂ molecules.", "Magnetism: no moments.", "r²SCAN had relaxed the crystal to 16.12 Å³ per atom.", "Band gap (r²SCAN0): 6.73 eV, direct, at Γ. On this structure r²SCAN's gap is 4.58 eV, and direct."]}, "run_times": {"this_calculation": ["The learned potential PET-MAD, first guess at the structure, which DFT may not use (24 atoms): 9 s on 4 vCPUs (AMD EPYC).", "r²SCAN single point, 4 runs (24 atoms): from 7 s (2×2×2 k-mesh) to 16 s (3×3×3 k-mesh, spin-polarised) on 4 vCPUs (AMD EPYC), summing to 53 s.", "r²SCAN relaxation (24 atoms, 3×3×3 k-mesh, 5 steps): 7 s on 16 vCPUs (AMD EPYC).", "r²SCAN0 relaxation (24 atoms, 2×2×2 k-mesh, 6 steps): 19 s on 16 vCPUs (AMD EPYC).", "r²SCAN single point with band energies (24 atoms, 3×3×3 k-mesh, bands at 44 k-points): 5 s on 16 vCPUs (AMD EPYC).", "r²SCAN single point with band energies (24 atoms, 3×3×3 k-mesh, bands at 3 k-points): 6 s on 4 vCPUs (AMD EPYC).", "r²SCAN0 single point with band energies (24 atoms, 3×3×3 k-mesh, bands at 1 k-point): 32 s on 16 vCPUs (AMD EPYC).", "Together these used 21 vCPU-minutes."]}}